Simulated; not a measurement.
{"series": "Al(MeCp)(CH3)2* (MeCp is methylcyclopentadienyl, C6H7), on the clean faces of conductors", "what_changes": "the face", "about": "These values are gathered from the members' own records, and the series may have further members that aren't given here. A pair of members is compared in the methods that have both. The methods disagree on it if two put it in opposite orders, each by more than any stated margin, and it's otherwise too close to tell if one is within that margin. Signs are counted likewise. A percentage is null where the mean size is within the margin. Agreement between methods doesn't show that they're right.", "quantities": [{"quantity": "the energy of Al(MeCp)(CH3)2(g) → Al(MeCp)(CH3)2*, in eV", "methods_and_checks": ["Plane-wave PAW DFT. rev-vdW-DF2 made the structures and vibrations, from starts that learned potentials proposed, and r²SCAN+rVV10, optB88-vdW and RPBE are single points on those structures. optB88-vdW is close kin to rev-vdW-DF2, so their agreement shows little, and RPBE has no dispersion, so it binds large fragments too weakly. A star marks what is adsorbed. Each fragment is alone in its cell on a clean face, where a film that grows is crowded and rough. Energies are electronic, with no zero-point energy unless they say so. Against 9 binding energies of H, O and small molecules on Ru, Rh and Ir, derived from measurements, the mean absolute error was 0.33 eV (29% of the mean size) in rev-vdW-DF2, 0.49 (43%) in r²SCAN+rVV10, 0.33 (29%) in optB88-vdW and 0.29 (25%) in RPBE. In rev-vdW-DF2, all of them were too strong. RPBE's error is mostly that of NH₃ and two alkanes, which it binds too weakly or not at all. In rev-vdW-DF2, 7 differences between them of over 0.2 eV (0.61 on average) were 25% off, and 100% had the right sign. So rev-vdW-DF2 missed our pass mark (0.2 eV and 25%, with differences under 50% off and 85% right in sign). Trends between faces are barely tested. No measured case had a halogen, a precursor or a large ligand, or was on Mo or a compound. In all 26 whole reactions that were checked against tabulated enthalpies (of metal halides, carbonyls and RuO₄), all four methods put the way from the gaseous precursor to the film too far uphill, by a mean 1.6 to 1.9 eV a molecule (47% to 57% of the mean size). Their spread doesn't show this error, and how it's shared among the steps is unknown."], "members": [{"member": "Al₃Sc(111)", "note": "In DFT 1 of its 5 starts didn't stay whole, and the lowest of those became Al(CH3)2* + (MeCp)*, so this minimum may be a high and short-lived one, whose energy is no guide to how strongly the face binds it.", "rev-vdW-DF2": -1.54, "r²SCAN+rVV10": -1.54, "optB88-vdW": -1.6, "RPBE": -0.03}, {"member": "D0₂₃-ZrAl₃(110)", "note": "In DFT 5 of its 6 starts didn't stay whole, and the lowest of those became Al(CH3)* + (MeCp)* + CH3*, so this minimum may be a high and short-lived one, whose energy is no guide to how strongly the face binds it.", "rev-vdW-DF2": -1.58, "r²SCAN+rVV10": -1.68, "optB88-vdW": -1.55, "RPBE": -0.15}], "agreement": {"margin": 0.05, "all methods but RPBE": {"on_each_member's_sign": {"agree": 2, "disagree": 0}, "on_each_pair's_order": {"agree": 0, "disagree": 0, "too_close_to_tell": 1}}, "all methods": {"on_each_member's_sign": {"agree": 1, "disagree": 0, "too_close_to_tell": 1}, "on_each_pair's_order": {"agree": 0, "disagree": 0, "too_close_to_tell": 1}}, "r²SCAN+rVV10 against rev-vdW-DF2": {"on_each_member's_sign": {"agree": 2, "disagree": 0}, "on_each_pair's_order": {"agree": 0, "disagree": 0, "too_close_to_tell": 1}, "mean_difference": -0.05, "mean_absolute_difference_as_percent_of_the_mean_size": 3.2, "mean_absolute_difference_in_changes_between_members_as_percent_of_their_mean_size": null}, "optB88-vdW against rev-vdW-DF2": {"on_each_member's_sign": {"agree": 2, "disagree": 0}, "on_each_pair's_order": {"agree": 0, "disagree": 0, "too_close_to_tell": 1}, "mean_difference": -0.015, "mean_absolute_difference_as_percent_of_the_mean_size": 2.9, "mean_absolute_difference_in_changes_between_members_as_percent_of_their_mean_size": null}, "RPBE against rev-vdW-DF2": {"on_each_member's_sign": {"agree": 1, "disagree": 0, "too_close_to_tell": 1}, "on_each_pair's_order": {"agree": 0, "disagree": 0, "too_close_to_tell": 1}, "mean_difference": 1.47, "mean_absolute_difference_as_percent_of_the_mean_size": 94.2, "mean_absolute_difference_in_changes_between_members_as_percent_of_their_mean_size": null}}}]}